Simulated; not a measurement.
{"formula": "HgBeSe2", "space_group": "I-42d", "property": "relaxed structure and formation energy", "method": {"name": "r²SCAN", "program": "dft", "known_error": "On compounds other than oxides and halides in our tests, it missed measured formation enthalpies by 0.06 eV per atom and volumes by 1.6% on average. Its competing phases and elements may have used any of our builds. Put on one zero, their energies agreed within 0.13 meV per atom in nine of ten, but about one magnetic run in fifty ended in another state."}, "notes": ["A learned potential took the relaxation's first steps, and DFT finished it. No distortion of lower symmetry was looked for, except any that an order of spins or orbitals brings, so the crystal may be unstable against one.", "The values with spin–orbit coupling rest on a further run, with no atom moved. All the others leave it out.", "The hull is built from a list of measured and predicted phases of these elements, in the same method. Most of those were relaxed by a learned potential and then loosely by DFT, which in a few left the potential's cell as it was.", "The formation energy is relative to solid Hg, hcp Be and trigonal Se.", "Our list of phases has no other structure of this formula, so none was compared.", "The gap in r²SCAN is typically 20 to 30% too narrow, by our tests."], "values": {"formation_energy_eV_per_atom": -0.57, "energy_above_hull_meV_per_atom": 30, "cohesive_energy_eV_per_atom": 2.9, "band_gap_eV": 1.37, "gap_is_direct": true, "least_direct_gap_eV": 1.37, "density_g_per_cm3": 6.82, "volume_Å3_per_atom": 22.36, "magnetic_order": "none", "formation_energy_with_spin_orbit_eV_per_atom": -0.578, "band_gap_with_spin_orbit_eV": 1.29, "least_direct_gap_with_spin_orbit_eV": 1.29, "dimensions_of_bonding": 3, "is_polar": false, "nearest_neighbours_Å": {"Be–Se": 2.25, "Hg–Se": 2.67}, "neighbours": {"Hg": "4 Se at 2.67 Å [HgSe₄ tetrahedron, angles 105 to 119°]", "Be": "4 Se at 2.25 Å [BeSe₄ tetrahedron]", "Se": "2 Be at 2.25 Å (123° apart) and 2 Hg at 2.67 Å"}, "shortest_distances_of_other_pairs_Å": {"Hg–Hg": 3.95, "Hg–Be": 3.95, "Be–Be": 3.95}, "lowest_mixture_of_other_formulas": [{"formula": "BeSe", "space_group": "F-43m", "share_of_atoms": 0.5, "formation_energy_eV_per_atom": -0.939, "structure_is_from": "the Materials Project"}, {"formula": "HgSe", "space_group": "P3_221", "share_of_atoms": 0.5, "formation_energy_eV_per_atom": -0.261, "structure_is_from": "the Materials Project"}], "energy_above_that_mixture_meV_per_atom": 30}, "structure": {"cell": {"a": 5.743, "c": 10.849}, "sites": [["Hg", "4a", 0, 0, 0], ["Be", "4b", 0, 0, 0.5], ["Se", "8d", 0.3128, 0.25, 0.125]], "relaxed_in": "r²SCAN", "before_relaxation": {"source": "a calculated one from the Alexandria database", "space_group": "I-42d", "cell": {"a": 5.792, "c": 10.949}, "sites": [["Hg", "4a", 0, 0, 0], ["Be", "4b", 0, 0, 0.5], ["Se", "8d", 0.3152, 0.25, 0.125]]}}, "notes_on_the_results": {"notes": ["Through its 4 Se, Hg shares corners with 4 Hg (Hg–Se–Hg 95°) and 8 Be. Through its 4 Se, Be shares corners with 8 Hg and 4 Be (Be–Se–Be 123°).", "The HgSe in the mixture lies 5 meV per atom below its usual form, which is in space group F-43m (COD 9000047).", "No moments survive from a start with parallel spins.", "The band gap is direct, at Γ."]}, "run_times": {"relaxation_and_ground_state": ["The learned potential PET-MAD, first guess at the structure, which DFT may not use (8 atoms): 12 s on 4 vCPUs (Intel Xeon).", "r²SCAN single point, 3 runs (8 atoms): from 5 s (32 k-points) to 27 s (245 k-points) on 4 vCPUs, summing to 46 s.", "r²SCAN relaxation (8 atoms, 75 k-points, 4 steps): 8 s on 4 vCPUs (Intel Xeon 6975P-C).", "r²SCAN single point with band energies, 2 runs (8 atoms, 75 k-points): 7 s (bands at 11 k-points) and 10 s (bands at 38 k-points) on 4 vCPUs (AMD EPYC).", "r²SCAN+SOC single point with band energies (8 atoms, 32 k-points, bands at 9 k-points): 19 s on 4 vCPUs (AMD EPYC).", "Together these used 6.8 vCPU-minutes."]}}